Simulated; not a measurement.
{"formula": "C12H12CuN8", "space_group": "P-1", "property": "band gap", "method": {"name": "HSE06, without phonons or spin–orbit coupling", "program": "dft", "known_error": "In our tests on 44 magnetic insulators of 3d metals, HSE06 missed the measured gap, mostly an edge of absorption, by 0.7 eV on average, and was usually too wide."}, "notes": ["Excitations within a partly filled d shell can absorb light far below this gap.", "Coordinates of k are in the reciprocal axes of the conventional cell.", "The remaining notes are on the crystal's structure and ground state.", "r²SCAN makes azides too stable beside N₂. So an azide can seem stable though the real one would release energy by giving off N₂.", "r²SCAN+rVV10 can choose the wrong magnetic order, or give one to a crystal that really has none."], "caution": "The crystal's structure or ground state is in some doubt; see the notes after the results.", "values": {"band_gap_eV": 2.7, "gap_type": "direct", "valence_top_at": "zone-boundary point k = (0.5, −0.5, 0.5)", "conduction_bottom_at": "zone-boundary point k = (0.5, −0.5, 0.5)", "least_direct_gap_eV": 2.7, "sizes_of_the_largest_moments_within_atomic_spheres_μB": {"Cu": 0.68}}, "structure": {"cell": {"a": 7.659, "b": 9.039, "c": 10.804, "alpha": 112.94, "beta": 104.31, "gamma": 99.63}, "sites": [["Cu", "2i", 0.212, -0.007, 0.0931], ["C", "2i", 0.0553, 0.3074, 0.9318], ["C", "2i", 0.0577, 0.7922, 0.3558], ["C", "2i", 0.0732, 0.3653, 0.7355], ["C", "2i", 0.1319, 0.4135, 0.8819], ["C", "2i", 0.1297, 0.8909, 0.2982], ["C", "2i", 0.1432, 0.4803, 0.6782], ["C", "2i", 0.2779, 0.0526, 0.3846], ["C", "2i", 0.3482, 0.1327, 0.5336], ["C", "2i", 0.4304, 0.6215, 0.2356], ["C", "2i", 0.4328, 0.6558, 0.4775], ["C", "2i", 0.4887, 0.2594, 0.3751], ["C", "2i", 0.4936, 0.2835, 0.6053], ["N", "2i", 0.0516, 0.8544, 0.8885], ["N", "2i", 0.0748, 0.8401, 0.1558], ["N", "2i", 0.101, 0.8647, 0.7947], ["N", "2i", 0.1411, 0.8702, 0.6998], ["N", "2i", 0.3452, 0.1184, 0.3073], ["N", "2i", 0.349, 0.1745, 0.0641], ["N", "2i", 0.4418, 0.8444, 0.0643], ["N", "2i", 0.4538, 0.1597, -0.002], ["H", "2i", 0.0293, 0.523, 0.6334], ["H", "2i", 0.0945, 0.3396, 0.0445], ["H", "2i", 0.1054, 0.8341, 0.4704], ["H", "2i", 0.1935, 0.4154, 0.5915], ["H", "2i", 0.2335, 0.5351, 0.9565], ["H", "2i", 0.255, 0.5914, 0.7627], ["H", "2i", 0.29, 0.0794, 0.5942], ["H", "2i", 0.2916, 0.6356, 0.1949], ["H", "2i", 0.3174, 0.5405, 0.4267], ["H", "2i", 0.4116, 0.487, 0.2004], ["H", "2i", 0.4626, 0.6958, 0.6933], ["H", "2i", 0.4795, 0.3313, 0.8127]], "relaxed_in": "r²SCAN+rVV10", "starting_structure": "a measured one from the Crystallography Open Database"}, "ground_state": {"method": "r²SCAN+rVV10", "program": "dft", "energy_above_hull_meV_per_atom": 274, "band_gap_eV": 1.28, "magnetic_order": "ferromagnetic", "kind_of_order_is_decided_in_this_method": false}, "notes_on_the_results": {"notes": ["Both edges belong to the majority spin.", "The remaining notes are on the crystal's structure and ground state.", "Its volume ends 7% smaller than in the measured structure from which it began. The calculation leaves out thermal and zero-point expansion.", "The magnetic order is undecided, since the lowest states are too close to rank with confidence."]}, "run_times": {"this_property": ["HSE06 single point with band energies (66 atoms, 12 k-points, bands at 6 k-points, spin-polarised): 88 s on 32 vCPUs (Intel Xeon)."]}}